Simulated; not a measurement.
{"material": "amorphous Si₆₉La₃₁ oxynitride with 25% N", "family": "silicate glasses and oxynitrides", "design": {"base": "Si", "second": "La", "second_percent": 31, "third": null, "third_percent": 0, "fourth": null, "fourth_percent": 0, "nitrogen": 25}, "nominal_atomic_percent": {"La": 11.74, "N": 15.53, "O": 46.59, "Si": 26.14}, "method": "One cell of this glass, which learned potentials quenched from the melt and DFT then relaxed. One cell's values scatter about the glass's. Springs kept the hot anions from pairing. So fast a quench leaves more disorder than a real glass has, and the composition may really crystallise or unmix. VASP then calculated the cells in r²SCAN+rVV10 at one k-point, without spin. A cell counts as relaxed if no force is over 0.15 eV/Å. A learned potential proposes how the ions follow a strain or a field, and directions in which it slides are pinned. That can leave one cell's modulus a fifth too high. The moduli are Voigt's averages, an upper bound. Neighbours are counted within 1.32 times the cation's usual distance to its three nearest anions, and their means are over the cations. The mean bond length averages each kind of bond's median. The formation energy is from the elements' crystals and molecules, whose runs had their own cutoff and k-meshes, with no correction. The electrons' responses are plain r²SCAN's. The spectrum is of independent electrons on a finer mesh, with the empty bands raised by HSE06's shift. Tauc's line is fitted where α is 30,000 to 200,000 per cm, and no gap is given where it ends well below the cells' lowest transitions. The index is at 633 nm, from ε∞ in a finite field, with that spectrum's dispersion.", "check_against_measurements": {"summary": "Against measurements on dense films and bulk glasses of oxides and oxynitrides, this method's mean error, and its root-mean-square error in a change, were: density 1% low and 5% (45 cases); Young's modulus 18% low and 21% (29 cases); index 1% high and 3% (34 cases); dielectric constant κ 3% low and 37% (76 cases); Tauc gap 13% low and 23% (31 cases, and 1 with no value). Over amorphous materials of all sorts, they were 1% high and 2% for 50 bond lengths, and 1% high and 13% for 53 coordination numbers. No formation energy or thermal conductivity was compared.", "properties": {"density": {"bar": "met", "least_change_taken_as_resolved": "12%"}, "Young's modulus": {"bar": "missed, with an error in a change of 21% (23% among films), against a bar of 11% and 64% for predicting no change", "least_change_taken_as_resolved": "26%"}, "refractive index": {"bar": "missed, with an error in a change of 4.1% among films, against a bar of 3.5% and 19% for predicting no change", "least_change_taken_as_resolved": "7%"}, "dielectric constant κ": {"bar": "missed, with an error in a change of 37% (45% among films), against a bar of 15% and 90% for predicting no change", "least_change_taken_as_resolved": "57%"}, "Tauc gap": {"bar": "missed, with an error in a change of 23%, against a bar of 9% and 39% for predicting no change", "least_change_taken_as_resolved": "26%"}, "mean bond length": {"bar": "missed, with an error in a change of 2.7% among films, against a bar of 2% and 22% for predicting no change", "least_change_taken_as_resolved": "4%"}, "mean coordination number": {"bar": "missed, with an error in a change of 13% (15% among films), against a bar of 10% and 69% for predicting no change", "least_change_taken_as_resolved": "17%"}}}, "known_limit": "In the comparison with measurements, five of nine films with much La or Zr had a calculated κ of 1.6 to 1.8 times the measured one, though two of LaLuO₃ had a third too little. So a rise in κ that comes from adding either may not be real.", "atoms_in_the_cell": {"La": 12, "N": 16, "O": 48, "Si": 27}, "density_g_per_cm3": 4.007, "youngs_modulus_gpa": 94.968, "mean_coordination": 4.897, "mean_bond_length_angstrom": 2.043, "formation_energy_ev_per_atom": -2.714, "static_dielectric_constant": 10.718, "refractive_index": 1.832, "tauc_gap_ev": 4.861, "bulk_modulus_gpa": 73.839, "shear_modulus_gpa": 36.934, "electronic_dielectric_constant": 3.284, "hse06_gap_between_levels_at_gamma_ev": 4.195, "failures": [], "structure_from_the_learned_potential": {"cubic_cell_side_angstrom": 11.245, "positions_angstrom": {"La": [[3.261, 10.274, 0.799], [10.452, 5.739, 0.572], [9.582, 9.404, 10.818], [3.747, 6.938, 4.344], [9.864, 2.348, 10.992], [9.864, 9.679, 5.726], [3.24, 1.621, 9.031], [4.304, 7.608, 8.999], [6.264, 1.919, 4.093], [4.247, 3.241, 1.291], [0.925, 2.556, 6.55], [9.482, 6.281, 7.978]], "N": [[6.514, 5.764, 0.907], [2.709, 7.68, 10.812], [9.8, 7.938, 1.702], [9.756, 1.399, 5.83], [5.814, 8.101, 5.199], [8.428, 5.737, 2.854], [9.745, 10.797, 7.857], [10.46, 10.689, 3.617], [2.294, 0.831, 5.114], [0.93, 9.501, 1.671], [6.345, 3.485, 2.455], [4.131, 7.371, 1.98], [1.179, 6.748, 1.673], [2.071, 7.815, 8.234], [5.773, 0.484, 8.8], [6.953, 8.193, 2.068]], "O": [[11.056, 2.836, 4.082], [5.411, 2.819, 5.915], [8.602, 4.034, 0.813], [2.219, 2.979, 3.22], [6.092, 10.842, 5.999], [0.085, 7.766, 3.877], [0.964, 5.102, 3.911], [5.841, 9.363, 8.171], [5.833, 7.695, 10.93], [1.709, 0.588, 2.461], [8.607, 3.654, 4.673], [3.085, 3.272, 7.016], [4.456, 9.86, 10.121], [8.435, 8.086, 4.225], [6.439, 10.393, 3.67], [1.411, 3.044, 9.243], [10.447, 0.549, 1.435], [1.536, 6.805, 5.694], [10.071, 5.823, 5.182], [1.356, 5.657, 9.769], [8.404, 6.826, 10.224], [4.16, 1.397, 3.053], [3.205, 5.135, 0.82], [7.452, 5.915, 5.349], [11.089, 11.21, 10.224], [8.149, 10.658, 1.837], [5.47, 10.391, 1.297], [7.379, 9.945, 10.365], [10.337, 1.878, 8.442], [6.037, 5.722, 9.453], [1.738, 9.447, 6.02], [10.929, 8.029, 6.904], [5.903, 3.123, 8.931], [11.095, 7.719, 10.015], [7.751, 1.713, 7.597], [0.139, 3.752, 1.602], [3.944, 9.873, 4.733], [8.2, 8.013, 6.753], [10.394, 4.397, 9.857], [5.07, 5.036, 7.304], [7.807, 1.726, 10.253], [0.18, 4.698, 7.517], [7.817, 4.718, 7.857], [3.525, 1.379, 11.188], [3.771, 10.86, 7.148], [8.745, 1.567, 3.279], [3.953, 4.877, 4.958], [1.266, 0.516, 7.962]], "Si": [[5.582, 9.715, 4.876], [6.912, 6.434, 10.637], [11.071, 0.305, 8.665], [9.341, 0.19, 2.626], [5.382, 10.765, 7.442], [0.591, 4.408, 9.065], [6.303, 4.592, 8.279], [9.567, 2.335, 4.509], [8.454, 7.504, 2.646], [5.981, 10.209, 9.705], [5.686, 7.258, 1.327], [7.383, 7.549, 5.455], [1.286, 8.051, 6.821], [2.635, 1.397, 3.576], [7.419, 4.584, 1.798], [6.71, 9.893, 2.114], [2.754, 6.695, 0.995], [1.421, 7.325, 9.742], [0.375, 10.886, 2.377], [6.882, 1.791, 8.974], [0.248, 8.052, 2.2], [9.239, 1.142, 7.38], [2.841, 10.648, 5.753], [0.766, 3.72, 3.049], [4.335, 3.961, 6.237], [8.654, 5.262, 4.478], [0.302, 6.365, 4.667]]}}, "structure_relaxed_by_dft": {"cubic_cell_side_angstrom": 11.23, "positions_angstrom": {"La": [[3.245, 10.252, 0.796], [10.427, 5.737, 0.568], [9.585, 9.426, 10.802], [3.745, 6.92, 4.296], [9.881, 2.345, 10.973], [9.865, 9.661, 5.731], [3.235, 1.612, 9.007], [4.307, 7.587, 8.995], [6.259, 1.922, 4.099], [4.227, 3.22, 1.296], [0.901, 2.567, 6.534], [9.463, 6.264, 7.971]], "N": [[6.519, 5.764, 0.904], [2.691, 7.69, 10.798], [9.793, 7.933, 1.698], [9.737, 1.37, 5.822], [5.787, 8.098, 5.192], [8.418, 5.733, 2.852], [9.736, 10.778, 7.882], [10.447, 10.669, 3.616], [2.265, 0.848, 5.131], [0.93, 9.488, 1.662], [6.338, 3.488, 2.46], [4.124, 7.389, 1.951], [1.19, 6.737, 1.681], [2.089, 7.801, 8.222], [5.766, 0.477, 8.809], [6.946, 8.19, 2.061]], "O": [[11.026, 2.819, 4.072], [5.388, 2.794, 5.925], [8.598, 4.026, 0.807], [2.203, 2.973, 3.228], [6.094, 10.829, 6.0], [0.091, 7.769, 3.879], [0.938, 5.095, 3.886], [5.851, 9.339, 8.174], [5.834, 7.688, 10.898], [1.721, 0.573, 2.473], [8.583, 3.644, 4.677], [3.06, 3.278, 7.017], [4.434, 9.839, 10.103], [8.419, 8.085, 4.224], [6.437, 10.392, 3.665], [1.393, 3.035, 9.241], [10.438, 0.555, 1.439], [1.546, 6.782, 5.684], [10.055, 5.814, 5.18], [1.349, 5.66, 9.766], [8.41, 6.811, 10.205], [4.161, 1.398, 3.072], [3.224, 5.138, 0.78], [7.426, 5.911, 5.34], [11.107, 0.001, 10.226], [8.149, 10.639, 1.824], [5.468, 10.396, 1.282], [7.373, 9.924, 10.378], [10.33, 1.885, 8.422], [6.052, 5.719, 9.418], [1.739, 9.426, 6.009], [10.92, 7.993, 6.895], [5.907, 3.12, 8.934], [11.069, 7.72, 9.983], [7.733, 1.698, 7.582], [0.138, 3.73, 1.584], [3.932, 9.897, 4.711], [8.174, 8.004, 6.76], [10.371, 4.407, 9.837], [5.058, 5.026, 7.289], [7.825, 1.705, 10.241], [0.187, 4.707, 7.504], [7.814, 4.691, 7.811], [3.502, 1.377, 11.161], [3.768, 10.83, 7.144], [8.718, 1.557, 3.279], [3.928, 4.86, 4.947], [1.273, 0.515, 7.93]], "Si": [[5.567, 9.717, 4.867], [6.913, 6.42, 10.617], [11.071, 0.308, 8.657], [9.33, 0.184, 2.627], [5.382, 10.744, 7.446], [0.593, 4.41, 9.055], [6.302, 4.579, 8.251], [9.537, 2.323, 4.512], [8.445, 7.502, 2.64], [5.971, 10.186, 9.716], [5.684, 7.259, 1.316], [7.36, 7.547, 5.455], [1.295, 8.028, 6.81], [2.631, 1.393, 3.592], [7.417, 4.581, 1.796], [6.704, 9.887, 2.102], [2.755, 6.693, 0.982], [1.417, 7.329, 9.722], [0.38, 10.865, 2.384], [6.881, 1.778, 8.971], [0.252, 8.041, 2.197], [9.225, 1.127, 7.38], [2.826, 10.644, 5.754], [0.752, 3.704, 3.042], [4.316, 3.95, 6.232], [8.634, 5.256, 4.477], [0.301, 6.359, 4.663]]}}, "run_times": ["melt and quench on the learned potential PET-MAD-S 1.6 (with VASP's single points, to correct its pressure), 6 runs (100 to 103 atoms): 8,063 to 8,681 s each on 4 vCPUs (AMD EPYC).", "r²SCAN+rVV10 relaxation in VASP, 6 runs (100 to 103 atoms): 545 to 1,357 s each on 16 vCPUs (AMD EPYC, Intel Xeon).", "r²SCAN response to a field in VASP, 4 runs (103 atoms): 1,568 to 2,283 s each on 16 vCPUs (AMD EPYC, Intel Xeon).", "r²SCAN+rVV10 force constants in VASP, 4 runs (103 atoms): 837 to 1,593 s each on 16 vCPUs (AMD EPYC).", "r²SCAN+rVV10 elastic constants in VASP, 6 runs (100 to 103 atoms): 950 to 3,047 s each on 16 vCPUs (AMD EPYC).", "HSE06 levels in VASP, 4 runs (103 atoms): 201 to 342 s each on 16 vCPUs (AMD EPYC).", "r²SCAN optical spectrum in VASP, 4 runs (103 atoms): 750 to 1,220 s each on 16 vCPUs (AMD EPYC)."]}